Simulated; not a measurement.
{"formula": "BiCuSe2", "space_group": "Pnma", "property": "infrared spectrum", "method": {"name": "r²SCAN+rVV10, from the harmonic vibrations at Γ and the Born charges, with the response to a field in r²SCAN", "program": "dft", "known_error": "In our tests of r²SCAN on 200 measured infrared and Raman lines of 41 crystals, half of the frequencies were within 1.6% and nine in ten within 7%, soft ones worst, but no intensity was compared with a measurement."}, "notes": ["By symmetry, the optical modes are 8Ag + 4B1g + 8B2g + 4B3g, seen in Raman spectra alone; 7B1u + 3B2u + 7B3u, seen in infrared spectra alone; and 4Au, seen in neither.", "Only a few kinds of bond are examined in naming a mode's motion, so it may also stretch others.", "The lines are at their harmonic, transverse frequencies. Stability away from Γ wasn't calculated. Intensities are areas, averaged over directions and for a mole of the formula as it's written. A relative one has the largest as 100, and is null where symmetry forbids the line. Brackets give the direction of the field that is absorbed. Only the main shares of the kinetic energy are given.", "The remaining notes are on the crystal's structure and ground state.", "The ground state's band edges weren't searched for again with spin–orbit coupling, so its gap with that may be too wide. The ground state's two gaps alone don't show whether spin–orbit coupling has inverted the bands.", "r²SCAN+rVV10 puts Cu's and Ag's filled d levels too high, so such a compound's gap is typically 0.6 to 1.1 eV too narrow, and can close.", "With spin–orbit coupling a gap in r²SCAN+rVV10 is usually too narrow, unless the bands are inverted, so it needn't be nearer the real one than the gap without."], "caution": "Some of these results are doubtful; see the notes after them.", "structure": {"cell": {"a": 6.484, "b": 4.082, "c": 14.851}, "sites": [["Bi", "4c", 0.2299, 0.25, 0.0572], ["Cu", "4c", 0.2485, 0.25, 0.8289], ["Se", "4c", 0.1347, 0.25, 0.4002], ["Se", "4c", 0.3812, 0.25, 0.6774]], "relaxed_in": "r²SCAN+rVV10", "starting_structure": "a calculated one from the Open Quantum Materials Database"}, "values": {"infrared_active_lines": 17, "strongest_line_cm-1": 134, "its_intensity_km_per_mol": 338, "total_intensity_km_per_mol": 750, "highest_polar_longitudinal_frequency_cm-1": 210, "lines": [{"frequency_cm-1": 20, "symmetry": "Au", "relative_intensity": null, "raman_active": false, "kinetic_energy": "Bi 76%, Se 21%"}, {"frequency_cm-1": 29, "symmetry": "B1u (∥ c)", "relative_intensity": 0, "raman_active": false, "kinetic_energy": "Bi 64%, Se 29%"}, {"frequency_cm-1": 29, "symmetry": "B1g", "relative_intensity": null, "raman_active": true, "kinetic_energy": "Bi 84%, Se 15%"}, {"frequency_cm-1": 30, "symmetry": "B3g", "relative_intensity": null, "raman_active": true, "kinetic_energy": "Bi 82%, Se 17%"}, {"frequency_cm-1": 32, "symmetry": "Ag", "relative_intensity": null, "raman_active": true, "kinetic_energy": "Se 40%, Bi 34%, Cu 26%"}, {"frequency_cm-1": 44, "symmetry": "B2u (∥ b)", "relative_intensity": 25, "raman_active": false, "kinetic_energy": "Bi 37%, Cu 35%, Se 28%"}, {"frequency_cm-1": 45, "symmetry": "B2g", "relative_intensity": null, "raman_active": true, "kinetic_energy": "Bi 71%, Se 20%"}, {"frequency_cm-1": 47, "symmetry": "Ag", "relative_intensity": null, "raman_active": true, "kinetic_energy": "Bi 53%, Se 29%, Cu 19%"}, {"frequency_cm-1": 50, "symmetry": "B3g", "relative_intensity": null, "raman_active": true, "kinetic_energy": "Cu 55%, Se 42%"}, {"frequency_cm-1": 51, "symmetry": "Au", "relative_intensity": null, "raman_active": false, "kinetic_energy": "Cu 53%, Se 40%"}, {"frequency_cm-1": 56, "symmetry": "B2g", "relative_intensity": null, "raman_active": true, "kinetic_energy": "Bi 53%, Se 27%, Cu 19%"}, {"frequency_cm-1": 56, "symmetry": "B1g", "relative_intensity": null, "raman_active": true, "kinetic_energy": "Cu 61%, Se 39%"}, {"frequency_cm-1": 60, "symmetry": "B3u (∥ a)", "relative_intensity": 0, "raman_active": false, "kinetic_energy": "Cu 40%, Bi 30%, Se 30%"}, {"frequency_cm-1": 72, "symmetry": "Ag", "relative_intensity": null, "raman_active": true, "kinetic_energy": "Bi 51%, Cu 28%, Se 21%"}, {"frequency_cm-1": 72, "symmetry": "B3u (∥ a)", "relative_intensity": 0, "raman_active": false, "kinetic_energy": "Bi 64%, Se 28%"}, {"frequency_cm-1": 99, "symmetry": "B2g", "relative_intensity": null, "raman_active": true, "kinetic_energy": "Cu 43%, Se 40%, Bi 17%"}, {"frequency_cm-1": 103, "symmetry": "B1u (∥ c)", "relative_intensity": 3, "raman_active": false, "kinetic_energy": "Cu 54%, Se 25%, Bi 21%"}, {"frequency_cm-1": 104, "symmetry": "Ag", "relative_intensity": null, "raman_active": true, "kinetic_energy": "Se 82%"}, {"frequency_cm-1": 105, "symmetry": "B3u (∥ a)", "relative_intensity": 0, "raman_active": false, "kinetic_energy": "Se 65%, Cu 27%"}, {"frequency_cm-1": 109, "symmetry": "B1u (∥ c)", "relative_intensity": 23, "raman_active": false, "kinetic_energy": "Se 78%"}, {"frequency_cm-1": 111, "symmetry": "B2g", "relative_intensity": null, "raman_active": true, "kinetic_energy": "Se 74%, Bi 15%"}, {"frequency_cm-1": 130, "symmetry": "B1u (∥ c)", "relative_intensity": 6, "raman_active": false, "kinetic_energy": "Cu 59%, Bi 31%"}, {"frequency_cm-1": 131, "symmetry": "B2g", "relative_intensity": null, "raman_active": true, "kinetic_energy": "Cu 68%, Bi 17%, Se 15%"}, {"frequency_cm-1": 131, "symmetry": "Ag", "relative_intensity": null, "raman_active": true, "kinetic_energy": "Cu 67%, Bi 26%"}, {"frequency_cm-1": 132, "symmetry": "B3u (∥ a)", "relative_intensity": 8, "raman_active": false, "kinetic_energy": "Cu 55%, Se 28%, Bi 17%", "motion": "stretches Cu–Se"}, {"frequency_cm-1": 134, "symmetry": "B3g", "relative_intensity": null, "raman_active": true, "kinetic_energy": "Se 80%"}, {"frequency_cm-1": 134, "symmetry": "B2u (∥ b)", "relative_intensity": 100, "raman_active": false, "kinetic_energy": "Se 73%"}, {"frequency_cm-1": 138, "symmetry": "Au", "relative_intensity": null, "raman_active": false, "kinetic_energy": "Se 82%, Bi 17%"}, {"frequency_cm-1": 146, "symmetry": "B1g", "relative_intensity": null, "raman_active": true, "kinetic_energy": "Se 85%"}, {"frequency_cm-1": 177, "symmetry": "Au", "relative_intensity": null, "raman_active": false, "kinetic_energy": "Se 58%, Cu 42%", "motion": "stretches Cu–Se"}, {"frequency_cm-1": 177, "symmetry": "B3u (∥ a)", "relative_intensity": 34, "raman_active": false, "kinetic_energy": "Se 61%, Cu 25%", "motion": "stretches Cu–Se"}, {"frequency_cm-1": 179, "symmetry": "B2u (∥ b)", "relative_intensity": 8, "raman_active": false, "kinetic_energy": "Se 63%, Cu 37%", "motion": "stretches Cu–Se"}, {"frequency_cm-1": 180, "symmetry": "Ag", "relative_intensity": null, "raman_active": true, "kinetic_energy": "Se 64%, Cu 28%", "motion": "stretches Cu–Se"}, {"frequency_cm-1": 182, "symmetry": "B1u (∥ c)", "relative_intensity": 3, "raman_active": false, "kinetic_energy": "Se 71%, Cu 15%", "motion": "stretches Cu–Se"}, {"frequency_cm-1": 183, "symmetry": "B1g", "relative_intensity": null, "raman_active": true, "kinetic_energy": "Se 60%, Cu 39%", "motion": "stretches Cu–Se"}, {"frequency_cm-1": 184, "symmetry": "B3g", "relative_intensity": null, "raman_active": true, "kinetic_energy": "Se 61%, Cu 38%", "motion": "stretches Cu–Se"}, {"frequency_cm-1": 187, "symmetry": "B2g", "relative_intensity": null, "raman_active": true, "kinetic_energy": "Se 70%, Cu 17%", "motion": "stretches Cu–Se"}, {"frequency_cm-1": 191, "symmetry": "B2g", "relative_intensity": null, "raman_active": true, "kinetic_energy": "Se 77%", "motion": "stretches Cu–Se"}, {"frequency_cm-1": 192, "symmetry": "Ag", "relative_intensity": null, "raman_active": true, "kinetic_energy": "Se 86%"}, {"frequency_cm-1": 192, "symmetry": "B3u (∥ a)", "relative_intensity": 0, "raman_active": false, "kinetic_energy": "Se 78%"}, {"frequency_cm-1": 193, "symmetry": "B1u (∥ c)", "relative_intensity": 10, "raman_active": false, "kinetic_energy": "Se 75%", "motion": "stretches Cu–Se"}, {"frequency_cm-1": 196, "symmetry": "B1u (∥ c)", "relative_intensity": 0, "raman_active": false, "kinetic_energy": "Se 76%, Cu 21%", "motion": "stretches Cu–Se"}, {"frequency_cm-1": 198, "symmetry": "B2g", "relative_intensity": null, "raman_active": true, "kinetic_energy": "Se 76%, Cu 20%", "motion": "stretches Cu–Se"}, {"frequency_cm-1": 207, "symmetry": "Ag", "relative_intensity": null, "raman_active": true, "kinetic_energy": "Se 72%, Cu 25%", "motion": "stretches Cu–Se"}, {"frequency_cm-1": 210, "symmetry": "B3u (∥ a)", "relative_intensity": 0, "raman_active": false, "kinetic_energy": "Se 73%, Cu 18%", "motion": "stretches Cu–Se"}]}, "ground_state": {"method": "r²SCAN+rVV10", "program": "dft", "energy_above_hull_meV_per_atom": 26, "magnetic_order": "none"}, "notes_on_the_results": {"notes": ["The Born charges, as means over directions and each element's atoms, are 3.76 for Bi, 0.95 for Cu and −2.35 for Se. A line's dipole needn't follow from the mean Born charges, since their principal values run from 1.55 to 5.58 for Bi and from −3.82 to −1.03 for Se.", "Spin–orbit coupling may invert the bands, and these values, which leave it out, could then be far off.", "The remaining notes are on the crystal's structure and ground state.", "Learned potentials relaxed some other structures of this formula and put them higher, and DFT didn't calculate them, so one may still be lower."]}, "run_times": {"this_property": ["r²SCAN+rVV10 finite-difference Γ-point phonons with their ground state (16 atoms, 100 k-points): 6.5 min on 16 vCPUs (Intel Xeon).", "r²SCAN DFPT permittivity and Born charges with their ground state (16 atoms, 100 k-points, 504-point k-mesh for the density and further k-points of its own for the field's response): 7.6 min on 16 vCPUs (AMD EPYC).", "Together these used 3.8 vCPU-hours."]}}